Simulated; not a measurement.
{"material": "amorphous Hf₅₇Si₂₄Zr₁₃Al₆ oxide", "family": "amorphous high-κ oxides", "design": {"base": "Hf", "second": "Si", "second_percent": 24, "third": "Zr", "third_percent": 13, "fourth": "Al", "fourth_percent": 6, "nitrogen": 0}, "nominal_atomic_percent": {"Al": 2.02, "Hf": 19.19, "O": 66.33, "Si": 8.08, "Zr": 4.38}, "method": "The learned potential PET-MAD-S 1.6 cooled 6 melts of about 99 atoms (starting temperature 4100 to 4500 K) at 91 to 98 K/ps, with its pressure corrected to DFT's, to 45% of their starting temperature, and then to 300 K in a few ps. r²SCAN+rVV10 then relaxed each glass's atoms and volume at 0 K. Springs kept the hot anions from pairing. So fast a quench leaves more disorder than a real glass has, and the composition may really crystallise or unmix. VASP then calculated the cells in r²SCAN+rVV10 at one k-point, without spin. A cell counts as relaxed if no force is over 0.15 eV/Å. A learned potential proposes how the ions follow a strain or a field, and directions in which it slides are pinned. That can leave one cell's modulus a fifth too high. The moduli are Voigt's averages, an upper bound. Neighbours are counted within 1.32 times the cation's usual distance to its three nearest anions, and their means are over the cations. The mean bond length averages each kind of bond's median. The formation energy is from the elements' crystals and molecules, whose runs had their own cutoff and k-meshes, with no correction. The electrons' responses are plain r²SCAN's. The spectrum is of independent electrons on a finer mesh, with the empty bands raised by HSE06's shift. Tauc's line is fitted where α is 30,000 to 200,000 per cm, and no gap is given where it ends well below the cells' lowest transitions. The index is at 633 nm, from ε∞ in a finite field, with that spectrum's dispersion.", "check_against_measurements": {"summary": "Against measurements on dense films and bulk glasses of oxides and oxynitrides, this method's mean error, and its root-mean-square error in a change, were: density 1% low and 5% (45 cases); Young's modulus 18% low and 21% (29 cases); index 1% high and 3% (34 cases); dielectric constant κ 3% low and 37% (76 cases); Tauc gap 13% low and 23% (31 cases, and 1 with no value). Over amorphous materials of all sorts, they were 1% high and 2% for 50 bond lengths, and 1% high and 13% for 53 coordination numbers. No formation energy or thermal conductivity was compared.", "properties": {"density": {"bar": "met", "least_change_taken_as_resolved": "12%"}, "Young's modulus": {"bar": "missed, with an error in a change of 21% (23% among films), against a bar of 11% and 64% for predicting no change", "least_change_taken_as_resolved": "26%"}, "refractive index": {"bar": "missed, with an error in a change of 4.1% among films, against a bar of 3.5% and 19% for predicting no change", "least_change_taken_as_resolved": "7%"}, "dielectric constant κ": {"bar": "missed, with an error in a change of 37% (45% among films), against a bar of 15% and 90% for predicting no change", "least_change_taken_as_resolved": "57%"}, "Tauc gap": {"bar": "missed, with an error in a change of 23%, against a bar of 9% and 39% for predicting no change", "least_change_taken_as_resolved": "26%"}, "mean bond length": {"bar": "missed, with an error in a change of 2.7% among films, against a bar of 2% and 22% for predicting no change", "least_change_taken_as_resolved": "4%"}, "mean coordination number": {"bar": "missed, with an error in a change of 13% (15% among films), against a bar of 10% and 69% for predicting no change", "least_change_taken_as_resolved": "17%"}}}, "density_g_per_cm3": {"mean": 6.719, "standard_error": 0.122, "cells": 6}, "youngs_modulus_gpa": {"mean": 119.464, "standard_error": 10.283, "cells": 5}, "refractive_index": {"mean": 1.929, "standard_error": 0.026, "cells": 4}, "static_dielectric_constant": {"mean": 13.837, "standard_error": 1.313, "cells": 4}, "tauc_gap_ev": {"mean": 5.599, "standard_error": 0.053, "cells": 4}, "mean_coordination": {"mean": 5.59, "standard_error": 0.059, "cells": 6}, "mean_bond_length_angstrom": {"mean": 2.008, "standard_error": 0.004, "cells": 6}, "formation_energy_ev_per_atom": {"mean": -3.476, "standard_error": 0.009, "cells": 6}, "reuss_lower_bound_on_youngs_modulus_gpa": 103.084, "neighbours": {"Al": {"O": {"number": 4.25, "median_distance_angstrom": 1.774}}, "Hf": {"O": {"number": 6.211, "median_distance_angstrom": 2.099}}, "O": {"Al": {"number": 0.129, "median_distance_angstrom": 1.774}, "Hf": {"number": 1.797, "median_distance_angstrom": 2.099}, "Si": {"number": 0.49, "median_distance_angstrom": 1.631}, "Zr": {"number": 0.421, "median_distance_angstrom": 2.131}}, "Si": {"O": {"number": 4.021, "median_distance_angstrom": 1.631}}, "Zr": {"O": {"number": 6.385, "median_distance_angstrom": 2.131}}}, "spectrum": {"note": "Near and below the gap it includes the defect states that so fast a quench leaves.", "photon_energy_ev": [4.6, 5.1, 5.6, 6.1, 6.6, 7.1, 7.6, 8.1, 8.6], "epsilon_2": [0.0, 0.0, 0.035, 0.287, 0.981, 2.203, 3.242, 3.971, 4.293]}, "notes_on_the_results": {"remarks": ["Cell 6 gave no elastic constants. They came out unstable, which this method's noise can cause.", "HSE06's highest filled and lowest empty levels at Γ, which may be a defect's, lie 5.57, 5.27, 5.61, 5.59 eV apart in the cells. It puts the six levels on each side of the gap 1.15 eV further apart, on average, than r²SCAN does.", "Tauc's line is fitted to the cells' mean r²SCAN spectrum of independent electrons, raised by that much, where α is 30,000 to 200,000 cm⁻¹. α first reaches 10,000 cm⁻¹ at 5.85 eV and 100,000 cm⁻¹ at 6.45 eV.", "The cells' own indices are 1.854, 1.963, 1.930, 1.968, and those cells' mean density is 6.744 g/cm³."]}, "run_times": ["melt and quench on the learned potential PET-MAD-S 1.6 (with VASP's single points, to correct its pressure), 6 runs (98 to 101 atoms): 5,400 to 6,821 s each on 4 vCPUs (AMD EPYC).", "r²SCAN+rVV10 relaxation in VASP, 6 runs (98 to 101 atoms): 263 to 671 s each on 16 vCPUs (AMD EPYC, Intel Xeon).", "r²SCAN response to a field in VASP, 4 runs (98 to 101 atoms): 1,091 to 2,741 s each on 16 vCPUs (AMD EPYC, Intel Xeon).", "r²SCAN+rVV10 force constants in VASP, 4 runs (98 to 101 atoms): 597 to 718 s each on 16 vCPUs (AMD EPYC).", "r²SCAN+rVV10 elastic constants in VASP, 5 runs (98 to 101 atoms): 956 to 1,855 s each on 16 vCPUs (AMD EPYC).", "HSE06 levels in VASP, 4 runs (98 to 101 atoms): 223 to 368 s each on 16 vCPUs (AMD EPYC).", "r²SCAN optical spectrum in VASP, 4 runs (98 to 101 atoms): 512 to 1,200 s each on 16 vCPUs (AMD EPYC, Intel Xeon).", "r²SCAN+rVV10 elastic constants in VASP, with no result: 903 s on 16 vCPUs (Intel Xeon)."]}